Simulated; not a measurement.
{"property": "XPS core-level shifts at a defect", "host": "β-Si₃N₄", "formula": "Si3N4", "space_group": "P6_3/m", "defect": "Hf on a site of Si next to a vacancy of N", "symbol": "Hf_Si–v_N(-3)", "charge": -3, "series": ["Core-level shifts of Hf in β-Si₃N₄", "Core-level shifts of the host's atoms around a guest on a site of Si next to a vacancy of N in β-Si₃N₄"], "method": "Every value is calculated by DFT, and not measured, in the plane-wave PAW program VASP 6.6.1. The cell has 168 sites, on a lattice from r²SCAN in our DFT code, with one mean-value k-point, a cutoff of 410 eV and the PAW files Hf_sv_GW, N and Si_GW. The start is the lowest state of this charge in an earlier search of many sites, shapes and spins, in r²SCAN and HSE06. Its relaxation is in the meta-GGA r²SCAN, as a closed shell. That state's bonds, charges and core levels are used to choose at most three atoms, within 5.5 Å of the defect. On that structure, r²SCAN, the screened hybrid HSE06 and the GGA PBEsol give each one's binding energy as the difference of two total energies (ΔSCF), without and with a whole core hole. Its electron leaves the cell, the valence electrons relax, and the atoms and the other core electrons are held. The hole has no spin, and there is no spin–orbit coupling. Such an energy holds a constant of the PAW file, so only its shift is given, from a reference in the same supercell. Our own code aligns each cell with the perfect one by its far atoms' core levels, and takes out the potential of a charged defect's images, as Kumagai and Oba's point charges (Phys. Rev. B 89, 195205) in the crystal's calculated static permittivity. Bader charges are from critic2, with the smooth valence density summed in the whole density's basins, so they can differ from all-electron ones. The warm-ups start from neutral atoms' density, which in a charged cell draws a harmless warning from VASP's mixer (BRMIX).", "definitions": "A positive shift is to a higher binding energy. It's that between two peaks of one sample, with one Fermi level, in the limit of few defects. A defect that moves the Fermi level also moves all the peaks together, which isn't counted. A charged defect's own potential is counted, with no screening by free carriers or by a nearby defect of the other sign. The initial-state part is from the Kohn–Sham core level in the ground state, and the screening part is the rest, which is negative where the electrons screen the hole better than at the reference. The final state is the one that an SCF with a closed shell reached, and there are no satellites, widths or intensities. Few atoms lie beside a dilute defect, so a shift doesn't show that its peak could be seen. A small v is a vacancy.", "lab_check": "This method missed its lab check, whose mark was a mean miss of 25%. On 36 shifts of a host's atom with one or two known bonds changed, r²SCAN's mean miss was 0.63 eV, or 56% of the measured shifts' mean size (59% in HSE06 and 52% in PBEsol). Of the 34 that were measured at 0.3 eV or more, it gave 33 the right sign and 1 almost no shift, but it gave the smaller shift of Si–H in silicon the wrong sign. All are lines of O, C, Si, Ge or As, so no metal's line was checked, and none was measured at a lone defect in a bulk crystal. They are of the same bond at a surface, at an interface or in a film, where its strain, screening and charge differ. Our shift was too large in 13 of the 14 where our defect was charged (mostly O–H), and too small in 15 of the 22 where it was neutral. On 6 shifts between two forms of a guest, mostly in heavily doped or implanted samples, r²SCAN's mean miss was 2.55 eV (89%), with every sign right. Most of that miss is from two shifts in SiO₂ between forms of opposite charge, which it made about 2.5 times too large.", "known_error": "In our tests in r²SCAN, a cell about twice as large moved 35 shifts at 16 charged defects by a mean 0.02 eV (1.5% of their mean size) and at most 0.08, and 12 shifts at 6 neutral ones by a mean 0.04 eV (6%) and at most 0.15, at a deep defect in silicon. A cutoff of 600 eV with harder PAW files for the light elements moved 20 shifts by a mean 0.01 eV (0.7%). Like atoms' core levels in the perfect cells differ by up to 0.04 eV, and mostly by under 0.01, so a shift of under 0.1 eV means little. Searching 61 defects again, with three times the random moves, found a lower state at 7 of their 183 stable charges (4%).", "notes": ["Any electrons in the empty site are counted in its neighbours' Bader charges, and can be shared out unevenly among like atoms, so only their sum is reliable.", "In our tests on a few gas molecules, this PAW file for Hf, with its frozen core, made Hf 4f shifts from the HfO₂ molecule's line about 0.3 eV (19%) larger than all-electron ΔSCF's in PySCF.", "In our tests on a few gas molecules, the frozen core of this PAW file for Si made Si 2p shifts about 10% larger than all-electron ΔSCF's in PySCF with bonds to F or Cl, and about 20% with bonds to O."], "lines": [{"line": "Hf 4f", "atom": "Hf1", "which": "the defect's own Hf", "neighbours_in_r²SCAN": "3 N at 2.05 to 2.09 Å and 2 Si at 2.57 Å", "Bader_charge_in_r²SCAN_e": 1.72, "against": "the line of Hf_Si(0) in the same crystal", "shift_eV": {"r²SCAN": -3.69, "HSE06": -3.79, "PBEsol": -3.38}, "agreement_between_methods": "The three methods agree on the sign. They span 0.41 eV, or 11% of their mean size.", "parts_in_r²SCAN_eV": {"initial_state": -3.14, "screening": -0.55}, "alignment_and_images_included_in_r²SCAN_eV": -1.3, "reference_sites_in_r²SCAN": [{"neighbours": "5 N at 1.98 to 2.85 Å", "Bader_charge_e": 2.3}]}, {"line": "N 1s", "atom": "N4", "which": "the N whose bonds the defect changes most, or one of several such, which is on or near a site of its own, 2.1 Å from the nearest part of the defect", "neighbours_in_r²SCAN": "2 Si at 1.65 to 1.67 Å and 1 Hf at 2.05 Å", "Bader_charge_in_r²SCAN_e": -2.19, "against": "the line of N on the same kind of site in the perfect crystal", "shift_eV": {"r²SCAN": -2.83, "HSE06": -2.84, "PBEsol": -2.66}, "shift_from_the_mean_line_of_all_its_sites_eV": {"r²SCAN": -3.13, "HSE06": -3.14, "PBEsol": -2.94}, "agreement_between_methods": "The three methods agree on the sign. They span 0.18 eV, or 6% of their mean size.", "parts_in_r²SCAN_eV": {"initial_state": -2.47, "screening": -0.36}, "alignment_and_images_included_in_r²SCAN_eV": -1.18, "reference_sites_in_r²SCAN": [{"share": 0.75, "neighbours": "3 Si at 1.73 to 1.74 Å", "Bader_charge_e": -2.31, "shift_from_the_mean_eV": 0.1}, {"is_this_atom's": true, "share": 0.25, "neighbours": "3 Si at 1.73 Å", "Bader_charge_e": -2.31, "shift_from_the_mean_eV": -0.3}]}, {"line": "Si 2p", "atom": "Si3", "which": "the Si whose bonds the defect changes most, or one of several such, which is on or near a site of its own, 1.6 Å from the nearest part of the defect", "neighbours_in_r²SCAN": "3 N at 1.82 to 1.84 Å", "Bader_charge_in_r²SCAN_e": 1.66, "against": "the line of Si in the perfect crystal", "shift_eV": {"r²SCAN": -3.45, "HSE06": -3.39, "PBEsol": -3.24}, "agreement_between_methods": "The three methods agree on the sign. They span 0.21 eV, or 6% of their mean size.", "parts_in_r²SCAN_eV": {"initial_state": -2.86, "screening": -0.59}, "alignment_and_images_included_in_r²SCAN_eV": -1.2, "reference_sites_in_r²SCAN": [{"neighbours": "4 N at 1.73 to 1.74 Å", "Bader_charge_e": 3.08}]}], "structure_in_r²SCAN": {"shape": "One Hf lies 0.34 Å from a 4-fold site of Si, with 3 N at 2.05 to 2.09 Å and 2 Si at 2.57 Å. A 3-fold site of N is empty, 1.40 Å from the Hf. The empty site of N is of kind 1 of 2, which has 3 Si at 1.73 to 1.74 Å in the perfect crystal.", "largest_force_eV_per_Å": 0.03, "triplet_above_the_closed_shell_at_this_structure_and_k_point_eV": 1.4, "nearest_and_most_shifted_atoms": {"columns": "atom, x, y and z (Å from the defect's middle), Bader charge (e), and initial-state shift (eV; Hf 4f, N 1s and Si 2p) from its own site in the perfect crystal, or for one of the defect's own atoms from its reference", "rows": ["Hf1 -0.103 0.692 0.000 +1.72 -3.14", "Si2 0.136 -1.454 1.394 +1.66 -2.86", "Si3 0.137 -1.453 -1.398 +1.66 -2.86", "N4 1.614 1.819 0.011 -2.19 -2.47", "N5 -0.993 1.525 -1.698 -2.19 -2.41", "N6 -0.991 1.526 1.699 -2.19 -2.41", "Si7 2.653 0.507 -0.002 +2.61 -2.09", "N8 -1.236 -2.684 1.475 -2.32 -1.66", "N9 -1.236 -2.684 -1.476 -2.32 -1.66", "N10 1.503 -2.645 1.482 -2.31 -1.53", "N11 1.504 -2.646 -1.484 -2.31 -1.53", "Si12 -0.088 1.008 -3.005 +3.08 -1.81", "Si13 -0.087 1.010 3.007 +3.08 -1.81", "N14 0.113 -0.693 3.049 -2.33 -1.99", "N15 0.111 -0.695 -3.054 -2.33 -1.98", "Si16 -2.504 2.201 1.503 +3.08 -1.35"]}, "references": {"Hf_Si(0)": "One Hf lies on a 4-fold site of Si, with 5 N at 1.98 to 2.85 Å."}, "primitive_cell_Å": ["0.0000 0.0000 -2.9061", "3.8027 -6.5865 0.0000", "-7.6055 0.0000 0.0000"], "supercell_matrix": [[0, 2, 1], [0, 1, -1], [-4, -1, 0]], "nearest_image_Å": 13.2}, "run_times": ["r²SCAN relaxation in VASP, with core levels and a triplet's single point, 2 runs (167 to 168 atoms): 580 to 633 s each on 16 vCPUs (AMD EPYC, Intel Xeon).", "r²SCAN relaxation of the perfect cell in VASP, with core levels and Bader charges (168 atoms): 447 s on 16 vCPUs (AMD EPYC).", "r²SCAN single point in VASP, and its Bader charges in critic2, 3 runs (167 to 168 atoms): 260 to 281 s each on 16 vCPUs (AMD EPYC, Intel Xeon).", "r²SCAN single points without a core hole and with each, in VASP, from a semilocal warm-up, 4 runs (167 to 168 atoms): 382 to 1,948 s each on 16 vCPUs (AMD EPYC, Intel Xeon).", "HSE06 single point without a core hole, in VASP, from a semilocal warm-up, 3 runs (167 to 168 atoms): 684 to 5,666 s each on 16 vCPUs (AMD EPYC, Intel Xeon).", "HSE06 single point with a core hole, in VASP, from a semilocal warm-up, 7 runs (167 to 168 atoms): 758 to 4,891 s each on 16 vCPUs (AMD EPYC, Intel Xeon).", "PBEsol single points without a core hole and with each, in VASP, from a semilocal warm-up, 4 runs (167 to 168 atoms): 148 to 443 s each on 16 vCPUs (AMD EPYC, Intel Xeon).", "PBEsol single point without a core hole, in VASP, from a semilocal warm-up (168 atoms): 168 s on 16 vCPUs (AMD EPYC)."]}